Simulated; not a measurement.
{"formula": "NaAgNpS3", "space_group": "P2_1/m", "property": "effective masses", "method": {"name": "r²SCAN without spin–orbit coupling or phonons, as the bare bands' conductivity masses, averaged over each edge's carriers at 300 K", "program": "The DFT code and BoltzTraP2 26.3.1"}, "notes": ["A carrier's mass is the harmonic mean over directions.", "The distance to the next band is the least at one k-point, among the states within 0.1 eV of the edge.", "The moments are held in their order, which a real crystal may have lost at 300 K. Another order, even of nearly the same energy, can halve or double a heavy mass.", "Values are capped at 50 mₑ. A heavier mass is only rough, and the interpolation's noise can make it far too light.", "In reality an actinide's 5f bands are much changed by spin–orbit coupling and by correlation, which are left out, so the figures for any edge that is made of them are only a rough guide.", "The remaining notes are on the crystal's structure and ground state.", "A partly filled 5f shell has several states in r²SCAN, and a calculation can end in one that is up to 0.1 eV per atom above the lowest, with another gap and another ranking of the magnetic orders.", "The ground state's moments on neptunium are the spins alone, without the orbital moments that spin–orbit coupling brings. The real moments on neptunium, and their order, may be quite different, or they may vanish.", "r²SCAN puts the filled 5f levels of neptunium too high and the empty ones too low, so the real gap may be much wider than r²SCAN's.", "r²SCAN can choose the wrong magnetic order, or give one to a crystal that really has none."], "caution": "Some of these results are doubtful; see the notes after them.", "structure": {"cell": {"a": 7.177, "b": 4.075, "c": 10.018, "beta": 102.12}, "sites": [["Na", "2e", 0.1341, 0.25, 0.1688], ["Ag", "2e", 0.8576, 0.25, 0.4394], ["Np", "2e", 0.3675, 0.25, 0.8224], ["S", "2e", 0.0117, 0.25, 0.6911], ["S", "2e", 0.5171, 0.25, 0.3141], ["S", "2e", 0.7187, 0.25, 0.0073]], "relaxed_in": "r²SCAN", "starting_structure": "a calculated one from the Alexandria database"}, "values": {"electron_mass_mₑ": 10, "electron_masses_by_direction_mₑ": {"along b": 4.3, "along [101]": 19, "at 19° from [10−1]": "over 50"}, "electron_density_of_states_mass_mₑ": 13, "effective_density_of_conduction_states_at_300_K_per_cm3": 1.2e+21, "distance_to_the_next_conduction_band_of_its_spin_eV": 0.0, "hole_mass_mₑ": 3.0, "hole_masses_by_direction_mₑ": {"along b": 1.0, "at 2° from [101]": 32, "at 18° from [10−1]": "over 50"}, "hole_density_of_states_mass_mₑ": 6.6, "effective_density_of_valence_states_at_300_K_per_cm3": 4.3e+20, "distance_to_the_next_valence_band_of_its_spin_eV": 0.0}, "ground_state": {"method": "r²SCAN", "program": "dft", "energy_above_hull_meV_per_atom": 20, "magnetic_order": "antiferromagnetic"}, "notes_on_the_results": {"notes": ["Electrons: 4.31 mₑ along b, 19.0 along [101] and 550 at 19° from [10−1], with a harmonic mean of 10.5. Their density-of-states mass, with all bands and valleys, is 13.4 mₑ. At the edge's own wavevector, the next band of its spin lies 0.01 eV higher. Among the states within 0.1 eV of the edge, that vertical distance falls to zero.", "Holes: 1.04 mₑ along b, 32.3 at 2° from [101] and 190 at 18° from [10−1], with a harmonic mean of 3.01. Their density-of-states mass, with all bands and valleys, is 6.62 mₑ. At the edge's own wavevector, the next band of its spin lies 0.01 eV lower. Among the states within 0.1 eV of the edge, that vertical distance falls to zero.", "The gap of these bands, 0.95 eV, is well under HSE06's, 1.95, so their edges may be other states than the real ones, or have other shapes.", "The magnetic cell is twice as large as the crystal's primitive cell. That folds the bands, so the next band can be the same one, brought from another wavevector."], "on_the_method": {"known_error": "We have no test on magnets or on bands as narrow as its electrons' and holes', whose masses depend strongly on the functional, and whose real carriers often hop as small polarons."}}, "run_times": {"this_property": ["r²SCAN single point with band energies, 8 runs (24 atoms, 72 k-points, spin-polarised): from 6.9 min (bands at 28 k-points) to 19 min (bands at 253 k-points) on 16 vCPUs, summing to 97 min.", "BoltzTraP2, band interpolation and Boltzmann transport (24 atoms, 24 bands, 449 irreducible k-points): 8 s on 4 vCPUs (AMD EPYC).", "Together these used 26 vCPU-hours."]}}